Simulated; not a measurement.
{"title": "The residual resistivity of amorphous Mo54N36O10", "composition, at.%": {"Mo": 54.3, "N": 35.7, "O": 10.0}, "series": ["The residual resistivity of amorphous Mo–N–O with Mo:N about 3:2", "The residual resistivity of amorphous Mo–N–O with about 10 at.% O"], "method": "The Kubo–Greenwood formula, summed by our own script on the levels and velocities of plane-wave PAW DFT in VASP 6.6.1, in r²SCAN, PBEsol and LDA, all on structures that PBEsol relaxed at 520 eV on 2×2×2 k-points. Each method has one self-consistent run on each cell, on 8 other inequivalent k-points, at 400 eV, with a Gaussian smearing of 0.1 eV and the PBE PAW datasets N, O and Mo. The runs have no spin, and no moments were tried. A periodic cell conducts perfectly by itself, so each one's conductivity, as a mean over directions, was summed with an added scattering rate η of 0.1 to 0.5 eV (a Lorentzian's half width), and fitted to 1/(ρ + aη) + cη. The result is the cells' mean ρ, and the extrapolation is our own. The atoms are at rest, so it leaves out phonons, as well as grain boundaries, surfaces, spin–orbit coupling and localisation beyond the cell.", "structures found by": "Three glasses of 140 atoms in a cube were quenched on the learned potential PET-MAD-XS, which has no spin, with every mass set to 40 u. Each random packing was held at 4200 K for 4 ps, cooled to 1260 K at a fixed volume, in 20 ps, and then further at zero pressure. The learned potential PET-MAD relaxed its atoms, and PBEsol then relaxed those and its volume. That is a far faster quench than any real one, and a deposited film may be less dense, differently ordered, partly crystalline or of several phases.", "our tests": "We haven't tested the size of the glass's cell, or the speed of its quench.", "lab check": "This method missed its lab check on glasses. r²SCAN (or PBEsol, for one with moments) was off by a factor of 1.5 on average, where our limit for passing is 1.35, against the measured resistivities of 14 amorphous alloys of transition metals with Si, Al or N. It was too low for 12 of them, and sevenfold too low for the richest in Si. It also put two of Ti with Si in the wrong order, among three pairs that differ only in composition. All were of two elements, only one had N, and none had Cu, Ru, Rh, Ir, B, C, O or two transition metals.", "doubts": ["Some of these results are doubtful; see the notes after them."], "results": {"r²SCAN": {"the residual resistivity, in µΩ·cm": 233, "the same from each cell alone, µΩ·cm": [230, 232, 236], "the same from η of 0.2 to 0.6 eV, µΩ·cm": 228, "states at the Fermi level, per eV and atom": 0.44}, "PBEsol": {"the residual resistivity, in µΩ·cm": 216, "the same from each cell alone, µΩ·cm": [212, 219, 218], "the same from η of 0.2 to 0.6 eV, µΩ·cm": 213, "states at the Fermi level, per eV and atom": 0.48}, "LDA": {"the residual resistivity, in µΩ·cm": 215, "the same from each cell alone, µΩ·cm": [211, 218, 217], "the same from η of 0.2 to 0.6 eV, µΩ·cm": 212, "states at the Fermi level, per eV and atom": 0.48}}, "the methods' range, as % of their mean": 8, "each element's rough share of the states at the Fermi level within the atoms' spheres, in r²SCAN, %": {"Mo": 90, "N": 7, "O": 2}, "the relaxed cells, in PBEsol": {"density, g/cm³": 8.2, "shortest and typical distance from an atom of the first element to the nearest of the second, Å": {"O–O": [2.41, 2.69], "O–N": [2.4, 2.62], "O–Mo": [1.92, 2.02], "N–N": [2.47, 2.71], "N–Mo": [1.84, 2.01], "Mo–Mo": [2.39, 2.64]}}, "the first cell": {"vectors, Å": [[11.808, 0.0, 0.0], [0.0, 11.808, 0.0], [0.0, 0.0, 11.808]], "atoms, Å": [["N", 8.45, 7.36, 1.93], ["N", 9.96, 4.98, 2.18], ["N", 4.51, 9.01, 8.61], ["N", 4.94, 6.42, 2.25], ["N", 2.48, 6.84, 8.42], ["N", 7.83, 0.55, 8.75], ["N", 3.91, 2.11, 1.22], ["N", 5.38, 1.06, 7.96], ["N", 1.21, 5.29, 10.61], ["N", 7.39, 0.79, 11.69], ["N", 11.37, 3.0, 5.69], ["N", 7.41, 9.76, 10.92], ["N", 1.12, 2.28, 2.07], ["N", 7.36, 3.63, 1.37], ["N", 5.07, 11.34, 11.27], ["N", 11.54, 0.37, 4.16], ["N", 11.4, 7.82, 1.47], ["N", 7.52, 6.74, 7.98], ["N", 10.04, 8.87, 3.73], ["N", 5.7, 9.57, 3.69], ["N", 10.32, 0.08, 6.48], ["N", 7.95, 4.93, 11.01], ["N", 0.01, 6.52, 4.05], ["N", 2.43, 4.84, 5.97], ["N", 1.12, 5.16, 1.88], ["N", 7.56, 10.35, 1.75], ["N", 8.68, 1.99, 3.25], ["N", 3.89, 7.83, 5.08], ["N", 0.32, 2.24, 8.22], ["N", 9.64, 8.04, 6.46], ["N", 6.47, 6.18, 5.0], ["N", 5.28, 5.71, 10.79], ["N", 1.36, 7.6, 6.13], ["N", 2.39, 0.28, 8.4], ["N", 3.45, 3.68, 9.73], ["N", 9.6, 5.23, 6.66], ["N", 11.38, 7.11, 8.25], ["N", 6.81, 3.81, 7.91], ["N", 8.67, 2.03, 6.3], ["N", 8.66, 7.44, 10.56], ["N", 0.34, 9.93, 8.28], ["N", 10.77, 10.09, 11.73], ["N", 0.9, 10.85, 1.9], ["N", 2.19, 9.64, 10.14], ["N", 9.67, 9.28, 9.21], ["N", 6.35, 0.37, 3.45], ["N", 2.13, 0.41, 0.01], ["N", 2.73, 9.33, 3.2], ["N", 5.23, 2.35, 4.86], ["N", 6.67, 10.43, 7.23], ["O", 6.37, 2.73, 10.23], ["O", 10.49, 6.09, 11.57], ["O", 9.92, 4.4, 9.24], ["O", 4.66, 9.12, 0.7], ["O", 9.0, 2.69, 11.06], ["O", 10.93, 0.84, 10.38], ["O", 10.51, 2.31, 1.38], ["O", 4.53, 11.56, 5.83], ["O", 2.66, 11.76, 4.1], ["O", 3.85, 4.57, 0.93], ["O", 0.94, 2.71, 11.0], ["O", 3.24, 2.07, 6.66], ["O", 9.89, 11.59, 1.76], ["O", 4.29, 11.6, 2.1], ["Mo", 5.91, 2.25, 0.44], ["Mo", 11.31, 8.07, 5.26], ["Mo", 1.0, 10.48, 4.01], ["Mo", 1.1, 10.55, 11.61], ["Mo", 8.55, 6.52, 5.48], ["Mo", 2.88, 6.19, 1.85], ["Mo", 3.31, 11.35, 10.26], ["Mo", 10.92, 4.93, 5.04], ["Mo", 2.9, 2.22, 11.28], ["Mo", 8.83, 10.69, 0.15], ["Mo", 10.33, 9.98, 7.28], ["Mo", 5.99, 0.69, 9.88], ["Mo", 7.23, 1.76, 4.76], ["Mo", 10.87, 9.72, 2.05], ["Mo", 4.12, 5.76, 5.31], ["Mo", 11.6, 0.81, 2.2], ["Mo", 0.67, 6.63, 0.25], ["Mo", 4.34, 7.09, 9.47], ["Mo", 10.0, 1.7, 4.8], ["Mo", 6.02, 5.66, 7.13], ["Mo", 1.61, 5.11, 4.04], ["Mo", 1.37, 9.59, 6.64], ["Mo", 2.5, 0.74, 2.08], ["Mo", 3.7, 9.94, 4.87], ["Mo", 3.42, 3.25, 4.84], ["Mo", 8.3, 0.16, 6.81], ["Mo", 5.63, 4.45, 2.05], ["Mo", 8.99, 0.85, 10.32], ["Mo", 11.57, 3.84, 2.33], ["Mo", 8.1, 3.74, 9.61], ["Mo", 5.96, 8.1, 5.06], ["Mo", 8.0, 9.22, 6.14], ["Mo", 7.05, 6.4, 9.95], ["Mo", 3.13, 5.44, 11.03], ["Mo", 6.87, 6.58, 2.95], ["Mo", 2.92, 8.45, 11.59], ["Mo", 8.3, 11.78, 3.1], ["Mo", 8.14, 3.89, 6.43], ["Mo", 8.01, 9.05, 3.32], ["Mo", 3.69, 1.82, 8.83], ["Mo", 8.51, 2.03, 1.11], ["Mo", 4.59, 10.97, 7.81], ["Mo", 1.06, 1.04, 9.9], ["Mo", 1.44, 8.75, 1.78], ["Mo", 1.19, 8.17, 9.24], ["Mo", 10.88, 3.91, 7.54], ["Mo", 0.85, 5.9, 7.21], ["Mo", 9.34, 7.49, 8.45], ["Mo", 10.18, 10.67, 4.68], ["Mo", 7.68, 8.15, 0.26], ["Mo", 1.39, 3.74, 9.29], ["Mo", 7.9, 10.32, 9.0], ["Mo", 2.05, 7.68, 4.18], ["Mo", 6.36, 10.92, 5.05], ["Mo", 6.12, 4.23, 4.52], ["Mo", 5.51, 9.56, 10.4], ["Mo", 2.44, 0.11, 6.14], ["Mo", 0.81, 2.2, 4.12], ["Mo", 4.87, 1.68, 2.94], ["Mo", 1.4, 3.13, 6.59], ["Mo", 6.33, 8.38, 7.91], ["Mo", 2.64, 3.53, 2.17], ["Mo", 6.07, 11.73, 1.31], ["Mo", 3.49, 8.03, 7.09], ["Mo", 5.4, 4.34, 9.3], ["Mo", 8.46, 5.44, 0.96], ["Mo", 11.01, 10.71, 9.79], ["Mo", 5.29, 7.19, 0.34], ["Mo", 11.3, 5.75, 9.68], ["Mo", 10.45, 8.14, 11.07], ["Mo", 3.32, 5.06, 7.85], ["Mo", 9.9, 6.8, 3.22], ["Mo", 0.29, 0.2, 7.52], ["Mo", 8.44, 4.05, 3.24], ["Mo", 5.33, 2.79, 6.85], ["Mo", 4.49, 8.37, 2.58]]}, "notes_on_the_results": {"doubts": ["A relaxation stopped early, with forces of up to 0.15 eV/Å and pressures of up to 0.1 GPa."]}, "run_times": ["melting and quenching, on the learned potential PET-MAD-XS, 3 runs (140 atoms): 1,259 to 1,353 s each on 4 vCPUs (AMD EPYC).", "relaxations with the learned potential PET-MAD, and not DFT, 3 runs (140 atoms): 18 to 44 s each on 4 vCPUs (Intel Xeon).", "PBEsol relaxation, in VASP, 7 runs (140 atoms): 382 to 2,896 s each on 32 vCPUs (AMD EPYC, Intel Xeon).", "r²SCAN single point with optical matrix elements, in VASP, 3 runs (140 atoms): 782 to 938 s each on 32 vCPUs (AMD EPYC, Intel Xeon).", "PBEsol single point with optical matrix elements, in VASP, 3 runs (140 atoms): 491 to 738 s each on 32 vCPUs (AMD EPYC).", "LDA single point with optical matrix elements, in VASP, 3 runs (140 atoms): 568 to 950 s each on 32 vCPUs (AMD EPYC, Intel Xeon)."]}